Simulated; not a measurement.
{"formula": "BaLa4Cr4TiO15", "space_group": "C2/c", "property": "Bader charges", "method": {"name": "r²SCAN+U (U = 1 eV on Cr and 1.4 eV on Ti), with Bader's analysis of the density", "program": "our DFT code", "known_error": "In our tests on over 100 crystals, our DFT code's and VASP's mean charges of an element differed by 0.01 e in the median, and by about 0.3 e at most, in perchlorates, where our DFT code's match a calculation with all the electrons."}, "notes": ["A Bader charge is not an oxidation state: in a salt it's usually smaller, and in an alloy it also counts how the atoms share the space.", "Our own script averages the atoms' charges, and gives any maximum of the density on a bond between two like atoms of a non-metal or metalloid to those atoms.", "The remaining notes are on the crystal's structure and ground state.", "In our tests on oxides, the gap in r²SCAN with a U missed measured ones by 0.5 eV on average, and was about as often too wide as too narrow.", "r²SCAN+U can choose the wrong magnetic order, or give one to a crystal that really has none."], "values": {"mean_charges_e": {"Ba": 1.55, "La": 2.15, "Cr": 1.86, "Ti": 2.35, "O": -1.33}, "mean_basin_volumes_Å3": {"Ba": 19.9, "La": 17.4, "Cr": 7.3, "Ti": 6.7, "O": 11.5}}, "structure": {"cell": {"a": 9.548, "b": 27.598, "c": 5.518, "beta": 124.76}, "sites": [["Ba", "4e", 0, 0.2497, 0.25], ["La", "4e", 0, 0.0502, 0.25], ["La", "4e", 0, 0.4494, 0.25], ["La", "4e", 0, 0.6481, 0.25], ["La", "4e", 0, 0.8509, 0.25], ["Cr", "8f", 0.2494, 0.4507, 0.9994], ["Cr", "8f", 0.2487, 0.1487, 0.4943], ["Ti", "4c", 0.25, 0.25, 0], ["O", "4e", 0, 0.1516, 0.25], ["O", "4e", 0, 0.3596, 0.25], ["O", "4e", 0, 0.5592, 0.25], ["O", "4e", 0, 0.7564, 0.25], ["O", "4e", 0, 0.9593, 0.25], ["O", "8f", 0.2277, 0.4916, 0.6858], ["O", "8f", 0.2307, 0.1069, 0.1882], ["O", "8f", 0.2324, 0.0915, 0.6934], ["O", "8f", 0.2366, 0.297, 0.7284], ["O", "8f", 0.2366, 0.3071, 0.2041]], "relaxed_in": "r²SCAN+U (U = 1 eV on Cr and 1.4 eV on Ti)", "starting_structure": "a calculated one from the Materials Project"}, "ground_state": {"method": "r²SCAN+U", "program": "our DFT code", "energy_above_hull_meV_per_atom": 12, "magnetic_order": "antiferromagnetic"}, "run_times": {"this_property": ["Our DFT code, r²SCAN+U single point with Bader charges (100 atoms, 30 k-points, spin-polarised): 3.4 min on 32 vCPUs (AMD EPYC)."]}}